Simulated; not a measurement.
{"material": "Pd₃P on 3C-SiC(001)", "family": "contacts to silicon carbide", "design": {"semiconductor": "3C-SiC", "face": "(001)", "contact": "Pd3P"}, "name": "Pd₃P on 3C-SiC(001)", "semiconductor": "3C-SiC", "semiconductor_face": "(001)", "contact": "Pd3P", "contact_structure": "relaxed from COD 1539070", "contact_space_group": "Pnma", "spin": "none, so any magnetic order is left out", "terminating_element": null, "segregated_element": null, "method": "Periodic cells of alternating semiconductor and contact, each with two interfaces and its own orientation of the contact, which takes the strain. The learned potential PET-MAD chose each cell's endings and arrangement. Our DFT code then relaxed all but the semiconductor's middle in r²SCAN (PAW, 480 eV). A barrier joins r²SCAN's Fermi level to the bulk's HSE06 band edges through the electrostatic potential in that middle, with spin–orbit coupling in the valence edge. It and the interface energy are means of the cell's two interfaces. The interface energy is against the bulk semiconductor and the strained contact, whose strain energy is the learned potential's, at the chemical potentials given, which are in the middle of any range that is left free, and against the pure element for any added atoms. That with no reservoir has each cell at the potentials that favour it least, of those that the two crystals allow. A relaxation has settled once its forces are under 0.12 eV/Å and the next step promises under 0.03 eV, or once they are under 0.35 eV/Å and two steps have gained under 0.03 eV.", "check_against_measurements": {"summary": "This method failed its comparison with measurements on such contacts. Against 8 published barriers of cleanly laid or reacted contacts on bare 6H-SiC, it was 0.39 eV off (root mean square), and 0.18 eV too high on average. Seven more, on oxygen-covered 3C-SiC, were 0.71 eV too low. Over all 15, the difference between two contacts was 0.51 eV off, which is worse than the 0.41 eV of predicting none, and had the right sign in only 12 of 23 pairs that differ by 0.2 eV or more. Most compounds, and interface energies, are unchecked. The calculated gaps are 0.11 to 0.14 eV under the measured ones in Hara's thesis (Kyoto University). So these values are this method's, and aren't known to be a real contact's.", "properties": {}}, "notes": ["with one cell, the barrier is that of the arrangement found, and another search could give a different one", "every interface is clean and at 0 K; the search lets the outer 3 to 4 Å of each crystal mix, which for a reactive metal can take up most or all of the contact, as that may be only 11 Å thick", "the search is short and can miss the lowest arrangement, and the barriers have no image lowering or band bending", "the k-mesh is shifted to leave out the zone's centre, so states at a band's very edge aren't sampled; a negative barrier means that the Fermi level lies in the band, and its size is rough", "VASP supplied the band edges' small steps from the k-mesh to the true extrema, and the spin–orbit shift"], "electron_barrier_eV": 0.65, "hole_barrier_eV": 1.58, "hse06_band_gap_eV": 2.22, "interface_energy_J_per_m2": 1.2, "interface_energy_with_no_reservoir_J_per_m2": 1.69, "values_are": "means over the cells", "cells_without_a_result": 0, "barrier_standard_error_eV": 0.27, "barrier_standard_error_is": "from the 0.27 eV by which such a contact's cells usually scatter", "chemical_potentials_against_the_elements_eV": {"Si": -0.36, "C": -0.36, "Pd": -0.35, "P": -1.04}, "cells": [{"contact_face": "(011)", "contact_strains_percent": [2.3, 1.4], "area_angstrom2": 56.9, "formula": "C54P11Pd37Si60", "electron_barrier_eV": 0.65, "hole_barrier_eV": 1.58, "interface_energy_J_per_m2": 1.2, "rough_electron_barriers_at_the_semiconductors_upper_and_lower_faces_from_the_field_in_its_middle_eV": [0.81, 0.48], "k_mesh": [4, 4, 1], "largest_force_eV_per_angstrom": 0.043, "relaxation_settled": true, "thickest_mixed_layer_angstrom": 0.0, "contact_atoms": 48, "contact_atoms_over_3.6_angstrom_from_the_semiconductors": 33, "structure_from_the_learned_potential": {"lattice_angstrom": [[6.157, 0.0, 0.0], [0.0, 9.236, 0.0], [-0.734, 2.451, 34.466]], "species": ["Pd", "Pd", "Pd", "Pd", "P", "P", "Pd", "Pd", "Pd", "P", "Pd", "Pd", "Pd", "Pd", "Pd", "P", "Si", "Si", "Si", "Si", "Si", "Si", "C", "C", "C", "C", "C", "C", "Si", "Si", "Si", "Si", "Si", "Si", "C", "C", "C", "C", "C", "C", "Si", "Si", "Si", "Si", "Si", "Si", "C", "C", "C", "C", "C", "C", "Si", "Si", "Si", "Si", "Si", "Si", "C", "C", "C", "C", "C", "C", "Si", "Si", "Si", "Si", "Si", "Si", "C", "C", "C", "C", "C", "C", "Si", "Si", "Si", "Si", "Si", "Si", "C", "C", "C", "C", "C", "C", "Si", "Si", "Si", "Si", "Si", "Si", "C", "C", "C", "C", "C", "C", "Si", "Si", "Si", "Si", "Si", "Si", "C", "C", "C", "C", "C", "C", "Si", "Si", "Si", "Si", "Si", "Si", "C", "C", "C", "C", "C", "C", "Si", "Si", "Si", "Si", "Si", "Si", "Pd", "Pd", "Pd", "Pd", "Pd", "Pd", "P", "Pd", "Pd", "Pd", "P", "P", "Pd", "Pd", "Pd", "Pd", "Pd", "Pd", "Pd", "Pd", "P", "P", "Pd", "Pd", "Pd", "Pd", "P", "P", "Pd", "Pd", "Pd", "Pd"], "cartesian_positions_angstrom": [[0.135, 4.633, -15.11], [2.946, 9.293, -14.911], [5.103, 7.166, -14.751], [4.214, 2.656, -14.652], [2.364, 4.045, -14.565], [0.904, 8.52, -14.271], [1.069, 2.24, -13.946], [2.076, 6.373, -14.003], [5.28, 0.398, -13.256], [4.232, 6.22, -12.879], [3.068, 4.342, -12.23], [3.053, 1.587, -12.146], [0.085, 7.318, -12.153], [3.133, 8.103, -12.116], [6.077, 4.432, -12.088], [6.159, 2.025, -11.846], [4.676, 7.716, -10.389], [1.554, 7.693, -10.378], [1.576, 4.594, -10.38], [4.497, 1.573, -10.345], [1.64, 1.562, -10.33], [4.522, 4.58, -10.342], [4.604, 6.161, -9.301], [4.645, 0.02, -9.286], [1.556, 6.151, -9.283], [1.536, 0.007, -9.278], [1.539, 3.084, -9.229], [4.591, 3.078, -9.221], [6.156, 6.156, -8.199], [3.087, 9.236, -8.18], [3.081, 6.158, -8.179], [0.008, 0.012, -8.175], [6.15, 3.08, -8.159], [3.065, 3.088, -8.13], [0.0, 7.697, -7.103], [3.082, 7.699, -7.096], [6.152, 4.628, -7.09], [3.077, 1.532, -7.077], [-0.001, 1.54, -7.078], [3.076, 4.632, -7.071], [1.539, 7.697, -5.998], [4.62, 7.697, -5.996], [1.534, 4.626, -5.987], [4.618, 4.624, -5.986], [4.618, 1.537, -5.985], [1.538, 1.536, -5.985], [1.538, 3.081, -4.904], [1.537, 6.162, -4.903], [1.538, -0.003, -4.903], [4.618, 3.08, -4.902], [4.619, 6.162, -4.902], [4.619, -0.002, -4.903], [3.079, 0.0, -3.81], [3.079, 3.079, -3.81], [3.079, 6.157, -3.81], [6.157, 0.0, -3.81], [6.157, 3.079, -3.81], [6.157, 6.157, -3.81], [3.079, 1.539, -2.721], [3.079, 4.618, -2.721], [3.079, 7.696, -2.721], [6.157, 1.539, -2.721], [6.157, 4.618, -2.721], [6.157, 7.696, -2.721], [4.618, 7.696, -1.633], [4.618, 1.539, -1.633], [4.618, 4.618, -1.633], [1.539, 7.696, -1.633], [1.539, 1.539, -1.633], [1.539, 4.618, -1.633], [4.618, 0.0, -0.544], [4.618, 3.079, -0.544], [4.618, 6.157, -0.544], [1.539, 0.0, -0.544], [1.539, 3.079, -0.544], [1.539, 6.157, -0.544], [0.0, 6.157, 0.544], [0.0, 0.0, 0.544], [0.0, 3.079, 0.544], [3.079, 6.157, 0.544], [3.079, 0.0, 0.544], [3.079, 3.079, 0.544], [0.0, 7.696, 1.633], [0.0, 1.539, 1.633], [0.0, 4.618, 1.633], [3.079, 7.696, 1.633], [3.079, 1.539, 1.633], [3.079, 4.618, 1.633], [1.539, 4.618, 2.721], [1.539, 7.696, 2.721], [1.539, 1.539, 2.721], [4.618, 4.618, 2.721], [4.618, 7.696, 2.721], [4.618, 1.539, 2.721], [1.539, 6.157, 3.81], [1.539, 0.0, 3.81], [1.539, 3.079, 3.81], [4.618, 6.157, 3.81], [4.618, 0.0, 3.81], [4.618, 3.079, 3.81], [3.078, 3.074, 4.901], [3.077, 6.158, 4.907], [3.076, -0.004, 4.897], [6.159, 3.075, 4.898], [6.159, 6.158, 4.902], [6.161, -0.0, 4.891], [0.002, 7.707, 5.985], [0.009, 1.531, 5.985], [3.075, 1.53, 5.992], [0.002, 4.611, 5.991], [3.072, 7.703, 6.0], [3.075, 4.612, 6.0], [4.625, 1.508, 7.062], [4.626, 7.718, 7.073], [4.622, 4.617, 7.075], [1.54, 1.522, 7.089], [1.526, 7.711, 7.092], [1.534, 4.609, 7.09], [4.635, 3.043, 8.129], [4.624, 6.178, 8.134], [1.505, 6.154, 8.16], [4.629, 0.003, 8.197], [1.543, 3.062, 8.195], [1.537, 0.008, 8.21], [3.067, 6.268, 9.189], [3.122, 3.005, 9.229], [6.141, 2.963, 9.258], [6.129, 6.163, 9.295], [3.091, 0.01, 9.324], [6.158, 0.023, 9.348], [3.303, 4.673, 10.794], [5.938, 4.505, 10.966], [2.99, 7.664, 11.04], [0.043, 7.657, 11.055], [3.207, 1.623, 11.153], [6.143, 1.574, 11.226], [1.68, 3.319, 11.931], [1.516, 5.715, 12.611], [4.621, 8.838, 12.953], [3.602, 3.845, 13.283], [4.762, 1.842, 13.351], [3.178, 6.983, 13.477], [1.251, 8.293, 13.694], [0.322, 3.375, 13.783], [5.257, 6.112, 13.981], [2.566, 1.476, 14.134], [5.673, 0.894, 15.271], [2.316, 5.503, 15.269], [3.519, 8.124, 15.529], [4.494, 3.36, 15.783], [0.106, 4.918, 15.79], [1.661, 0.289, 15.894], [0.375, 7.474, 16.272], [1.429, 2.895, 16.389], [4.499, 5.728, 17.15], [3.425, 1.121, 17.206], [4.79, 8.337, 17.564], [3.202, 3.725, 17.745], [1.289, 5.157, 17.912], [0.452, 0.546, 17.946], [5.35, 3.054, 18.442], [2.631, 7.706, 18.184]]}, "structure_relaxed_in_r2scan": {"lattice_angstrom": [[6.157, 0.0, 0.0], [0.0, 9.236, 0.0], [-0.738, 2.383, 34.494]], "species": ["Pd", "Pd", "Pd", "Pd", "P", "P", "Pd", "Pd", "Pd", "P", "Pd", "Pd", "Pd", "Pd", "Pd", "P", "Si", "Si", "Si", "Si", "Si", "Si", "C", "C", "C", "C", "C", "C", "Si", "Si", "Si", "Si", "Si", "Si", "C", "C", "C", "C", "C", "C", "Si", "Si", "Si", "Si", "Si", "Si", "C", "C", "C", "C", "C", "C", "Si", "Si", "Si", "Si", "Si", "Si", "C", "C", "C", "C", "C", "C", "Si", "Si", "Si", "Si", "Si", "Si", "C", "C", "C", "C", "C", "C", "Si", "Si", "Si", "Si", "Si", "Si", "C", "C", "C", "C", "C", "C", "Si", "Si", "Si", "Si", "Si", "Si", "C", "C", "C", "C", "C", "C", "Si", "Si", "Si", "Si", "Si", "Si", "C", "C", "C", "C", "C", "C", "Si", "Si", "Si", "Si", "Si", "Si", "C", "C", "C", "C", "C", "C", "Si", "Si", "Si", "Si", "Si", "Si", "Pd", "Pd", "Pd", "Pd", "Pd", "Pd", "P", "Pd", "Pd", "Pd", "P", "P", "Pd", "Pd", "Pd", "Pd", "Pd", "Pd", "Pd", "Pd", "P", "P", "Pd", "Pd", "Pd", "Pd", "P", "P", "Pd", "Pd", "Pd", "Pd"], "cartesian_positions_angstrom": [[0.162, 4.618, -15.102], [2.934, 9.272, -14.923], [5.132, 7.178, -14.792], [4.214, 2.65, -14.687], [2.366, 4.03, -14.533], [0.87, 8.544, -14.287], [1.07, 2.201, -13.993], [2.103, 6.418, -14.059], [5.238, 0.41, -13.281], [4.227, 6.298, -12.913], [3.074, 4.426, -12.216], [3.043, 1.661, -12.146], [0.095, 7.314, -12.184], [3.089, 8.139, -12.133], [6.087, 4.36, -12.129], [6.173, 1.989, -11.88], [4.663, 7.709, -10.399], [1.541, 7.685, -10.374], [1.546, 4.592, -10.376], [4.492, 1.57, -10.351], [1.647, 1.55, -10.327], [4.564, 4.584, -10.343], [4.605, 6.158, -9.293], [4.648, 0.014, -9.289], [1.557, 6.143, -9.282], [1.533, -0.003, -9.272], [1.537, 3.078, -9.234], [4.597, 3.077, -9.226], [6.157, 6.154, -8.2], [3.088, 9.23, -8.185], [3.082, 6.151, -8.18], [0.006, 0.011, -8.173], [6.151, 3.072, -8.161], [3.068, 3.085, -8.139], [0.0, 7.695, -7.099], [3.082, 7.696, -7.095], [6.154, 4.623, -7.089], [3.079, 1.529, -7.079], [0.0, 1.537, -7.073], [3.078, 4.625, -7.07], [1.539, 7.696, -5.999], [4.621, 7.694, -5.997], [1.536, 4.623, -5.99], [4.619, 4.622, -5.988], [4.617, 1.536, -5.985], [1.54, 1.535, -5.985], [1.539, 3.08, -4.903], [1.538, 6.16, -4.903], [1.539, -0.004, -4.902], [4.618, 3.08, -4.902], [4.619, 6.159, -4.902], [4.618, -0.004, -4.903], [3.079, 0.0, -3.81], [3.079, 3.079, -3.81], [3.079, 6.157, -3.81], [6.157, 0.0, -3.81], [6.157, 3.079, -3.81], [6.157, 6.157, -3.81], [3.079, 1.539, -2.721], [3.079, 4.618, -2.721], [3.079, 7.696, -2.721], [6.157, 1.539, -2.721], [6.157, 4.618, -2.721], [6.157, 7.696, -2.721], [4.618, 7.696, -1.633], [4.618, 1.539, -1.633], [4.618, 4.618, -1.633], [1.539, 7.696, -1.633], [1.539, 1.539, -1.633], [1.539, 4.618, -1.633], [4.618, 0.0, -0.544], [4.618, 3.079, -0.544], [4.618, 6.157, -0.544], [1.539, 0.0, -0.544], [1.539, 3.079, -0.544], [1.539, 6.157, -0.544], [0.0, 6.157, 0.544], [0.0, 0.0, 0.544], [0.0, 3.079, 0.544], [3.079, 6.157, 0.544], [3.079, 0.0, 0.544], [3.079, 3.079, 0.544], [0.0, 7.696, 1.633], [0.0, 1.539, 1.633], [0.0, 4.618, 1.633], [3.079, 7.696, 1.633], [3.079, 1.539, 1.633], [3.079, 4.618, 1.633], [1.539, 4.618, 2.721], [1.539, 7.696, 2.721], [1.539, 1.539, 2.721], [4.618, 4.618, 2.721], [4.618, 7.696, 2.721], [4.618, 1.539, 2.721], [1.539, 6.157, 3.81], [1.539, 0.0, 3.81], [1.539, 3.079, 3.81], [4.618, 6.157, 3.81], [4.618, 0.0, 3.81], [4.618, 3.079, 3.81], [3.078, 3.078, 4.904], [3.077, 6.161, 4.909], [3.075, -0.002, 4.899], [6.158, 3.079, 4.902], [6.16, 6.161, 4.906], [6.161, 0.001, 4.894], [0.003, 7.71, 5.989], [0.007, 1.533, 5.981], [3.077, 1.533, 5.986], [0.003, 4.618, 5.995], [3.072, 7.706, 6.0], [3.076, 4.616, 5.999], [4.625, 1.514, 7.061], [4.624, 7.72, 7.081], [4.621, 4.627, 7.083], [1.54, 1.526, 7.081], [1.529, 7.714, 7.1], [1.538, 4.62, 7.096], [4.634, 3.049, 8.124], [4.621, 6.185, 8.144], [1.518, 6.161, 8.173], [4.623, 0.013, 8.195], [1.546, 3.065, 8.182], [1.537, 0.019, 8.201], [3.076, 6.268, 9.225], [3.118, 2.985, 9.218], [6.146, 2.986, 9.244], [6.134, 6.192, 9.294], [3.083, 0.019, 9.322], [6.157, 0.028, 9.336], [3.295, 4.635, 10.829], [5.93, 4.527, 10.976], [2.864, 7.695, 11.061], [0.048, 7.69, 11.058], [3.176, 1.624, 11.198], [6.135, 1.613, 11.239], [1.664, 3.358, 11.949], [1.532, 5.725, 12.627], [4.645, 8.787, 12.917], [3.579, 3.808, 13.321], [4.794, 1.803, 13.315], [3.196, 6.993, 13.502], [1.272, 8.288, 13.68], [0.25, 3.42, 13.74], [5.272, 6.144, 13.969], [2.621, 1.437, 14.147], [5.642, 0.857, 15.235], [2.308, 5.5, 15.259], [3.499, 8.103, 15.563], [4.513, 3.307, 15.822], [0.097, 4.89, 15.777], [1.646, 0.318, 15.898], [0.35, 7.491, 16.249], [1.433, 2.877, 16.324], [4.498, 5.695, 17.153], [3.383, 1.098, 17.243], [4.774, 8.273, 17.614], [3.17, 3.645, 17.768], [1.315, 5.143, 17.878], [0.44, 0.525, 17.928], [5.332, 3.012, 18.46], [2.61, 7.637, 18.222]]}}], "notes_on_the_results": {"notes": ["the search could add or remove atoms at the chemical potentials given, as if from a reservoir, and the interface energy includes what that gained; had the two crystals been their only source, with pure elements left over, the same cells would give 1.69 J/m², or less if those elements reacted in turn"]}, "run_times": ["structure search with the learned potential PET-MAD (162 atoms): 988 s on 16 vCPUs (AMD EPYC).", "r²SCAN relaxation in our DFT code (162 atoms): 203 s on 16 vCPUs (Intel Xeon).", "r²SCAN single point in our DFT code (162 atoms): 604 s on 16 vCPUs (Intel Xeon)."]}